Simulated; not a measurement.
{"formula": "Hf4TiRh5", "space_group": "P4/mmm", "property": "Bader charges", "method": {"name": "r²SCAN, with Bader's analysis of the density", "program": "our DFT code", "known_error": "In our tests on over 100 crystals, our DFT code's and VASP's mean charges of an element differed by 0.01 e in the median, and by about 0.3 e at most, in perchlorates, where our DFT code's match a calculation with all the electrons."}, "notes": ["Sites are numbered by element in the order of the structure's list, and are given only where an element's atoms differ by 0.05 e or more.", "A Bader charge is not an oxidation state: in a salt it's usually smaller, and in an alloy it also counts how the atoms share the space.", "Our own script averages the atoms' charges, and gives any maximum of the density on a bond between two like atoms of a non-metal or metalloid to those atoms.", "Electrons between the atoms, as in an electride, count as an atom's unless the density has a maximum there.", "The values leave out spin–orbit coupling."], "values": {"mean_charges_e": {"Hf": 1.6, "Ti": 1.46, "Rh": -1.57}, "charges_of_unlike_sites_e": {"Rh1": -1.6, "Rh2": -1.54, "Rh3": -1.6}, "mean_basin_volumes_Å3": {"Hf": 13.2, "Ti": 9.8, "Rh": 20.9}}, "structure": {"cell": {"a": 3.195, "c": 16.38}, "sites": [["Hf", "2g", 0, 0, 0.1921], ["Hf", "2g", 0, 0, 0.3968], ["Ti", "1a", 0, 0, 0], ["Rh", "1d", 0.5, 0.5, 0.5], ["Rh", "2h", 0.5, 0.5, 0.0906], ["Rh", "2h", 0.5, 0.5, 0.2925]], "relaxed_in": "r²SCAN", "starting_structure": "a calculated one from the Alexandria database"}, "ground_state": {"method": "r²SCAN", "program": "our DFT code", "energy_above_hull_meV_per_atom": 80, "magnetic_order": "none"}, "run_times": {"this_property": ["Our DFT code, r²SCAN single point with Bader charges (10 atoms, 484 k-points): 56 s on 4 vCPUs (Intel Xeon)."]}}